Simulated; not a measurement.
{"title": "The binding of Ta–C pairs in Cu", "host": {"structure": "face-centred cubic", "space_group": "Fm-3m (225)", "sites_in_the_supercell": 108, "its_shortest_side_Å": 10.7}, "method": "Plane-wave PAW DFT in VASP 6.6.1, at 0 K and with no zero-point energy, in one periodic supercell of the ideal crystal. The learned potential PET-MAD proposed starts, and r²SCAN relaxed them. PBEsol and RPBE are single points on those structures, scaled to each one's own volume, and might themselves prefer others. All three share r²SCAN's corrections for a denser k-mesh and for elastic images. Relaxations were at a fixed lattice, at 420 eV on a 2×2×2 shifted mesh. The pairs' began shaken, and any symmetry that they nearly ended with was then made exact. The guests' values are from final single points at 500 eV, on a 4×4×4 shifted mesh, with Gaussian smearing of 0.2 eV extrapolated to none. The denser mesh is 6×6×6 shifted, with r²SCAN's density held, so VASP warns of its stress and forces, which aren't used. The potential relaxed 33 placings of the pair, and r²SCAN 2 of those: the nearest few, and the potential's lowest. So a lower form, or a bound one further apart, can have been missed. Sites are compared without the correction for images, with a replaced atom going to the bulk. Alone, Ta was relaxed with spin. No lone moment over 0.15 μB lasted, and the pairs ran without spin. A run with spin began with a few cycles of PBEsol+U, which aren't meant to converge, so that its moments started full. No value has a U.", "definitions": "A binding energy is the total energy of the two lone guests' cells, less that of the pair's cell and the perfect one, so it's positive where they attract. It's corrected for each cell's elastic energy with its periodic images, by point dipoles in an anisotropic continuum, from r²SCAN's stresses and stiffness in all three methods. Each guest is on the site that r²SCAN found lowest for it alone, of those listed as tried, and may shift in a pair. Only the lowest place of each sort is given, and another, such as a second kind of void, can lie within 0.03 eV. The host lacks only the atoms that the guests replace. No further vacancy, antisite or third guest takes part, and nothing precipitates, though any of those may lie far lower. Spins are collinear, with no spin–orbit coupling. A relaxation volume is that by which the free crystal would swell, and a moment is that in the atom's own sphere. A guest's neighbours are the host's atoms up to 0.35 Å beyond its nearest. A lone guest's offset of under 0.1 Å from its site may only be left from a shaken start.", "lab_check": "Pairs of a substitutional and an interstitial guest missed our mark against measurements. For O with Ti, V and Ta in Nb, r²SCAN binds too weakly by 0.19, 0.14 and 0.24 eV (27, 25 and 80%), so its mean error is 37% of their mean binding, where the mark was 30%. The signs and the order are right. Those measurements (Lauf and Altstetter, Acta Metall. 27, 1979) rest on a model of trapping in alloys of a few per cent. No other host, and no interstitial but O, was checked.", "known_errors": "The cell's size is probably the largest error. Going from 108 to 256 atoms moved r²SCAN's binding energy of the closest pair by 0.004 eV (2%) for Al–Al in Cu and 0.005 (10%) for Cu–Cu in Al, but by 0.08 (48%) for Ti–O in Al, whose greatest fell by 0.06 (60%). So one of under about 0.1 eV may be the cell's, even where the methods agree. Relaxing at the coarser settings can leave 0.02 eV, which is 20% of a weak binding of 0.1 eV. In five cases, denser meshes moved r²SCAN's by up to 0.024 eV (at most 14% of a case's largest), and the other two methods', with the shared correction, by up to 0.04 (at most 42%). In two, a higher cutoff with harder datasets moved them by up to 0.008 eV (5%). Those tests moved a lone guest's relaxation volume by up to 1.3 Å³ (20%). A harder search with the same potential, from another seed, found no lower pair in 6 of 6 cases. All these tests were in Al or Cu, but for one of the self-consistent mesh in Mo. Halving the smearing moves a binding energy by 0.005 eV on average (5% of a weak one), and by up to 0.025. No second code has repeated these values.", "host's_volume_per_atom_Å³": {"r²SCAN": 11.39, "PBEsol": 11.31, "RPBE": 12.41}, "lone_guests_in_r²SCAN": {"Ta": {"site": "in place of Cu", "neighbours_Å": "12 Cu at 2.59", "off_its_site_Å": 0.0, "Bader_charge": 1.16, "moment_μB": 0.0, "relaxation_volume_Å³": 7.9, "principal_elastic_dipoles_eV": [8.1, 8.1, 8.1]}, "C": {"site": "between the sites", "other_sites_tried_eV_above_it": {"off-centre in a vacancy of Cu": 0.98}, "neighbours_Å": "6 Cu at 1.91", "Bader_charge": -0.93, "relaxation_volume_Å³": 9.6, "principal_elastic_dipoles_eV": [9.8, 9.8, 9.8]}}, "pairs": [{"distance_Å": 1.98, "binding_energy_eV": {"r²SCAN": 0.912, "PBEsol": 0.833, "RPBE": 0.978}, "of_which_the_corrections_eV": {"for_images": 0.041, "to_the_densest_mesh": -0.038}, "r²SCAN": {"shared_neighbours": 4, "host's_largest_move_Å": 0.17, "Ta": {"neighbours_Å": "4 Cu at 2.56, 4 Cu at 2.62, 4 Cu at 2.76", "off_its_site_Å": 0.13, "Bader_charge": 1.33}, "C": {"neighbours_Å": "1 Cu at 1.89, 4 Cu at 1.95", "Bader_charge": -1.15}}}, {"distance_Å": 4.1, "binding_energy_eV": {"r²SCAN": 0.002, "PBEsol": -0.005, "RPBE": 0.02}, "of_which_the_corrections_eV": {"for_images": 0.03, "to_the_densest_mesh": -0.014}, "r²SCAN": {"shared_neighbours": 1, "change_in_relaxation_volume_Å³": 0.2, "host's_largest_move_Å": 0.17, "Ta": {"neighbours_Å": "2 Cu at 2.57, 2 Cu at 2.58, 3 Cu at 2.59, 3 Cu at 2.60, 2 Cu at 2.61", "off_its_site_Å": 0.03, "Bader_charge": 1.16}, "C": {"neighbours_Å": "1 Cu at 1.88, 1 Cu at 1.89, 2 Cu at 1.91, 2 Cu at 1.92", "Bader_charge": -0.94}}}], "greatest_binding_energy_of_these_eV": {"r²SCAN": 0.912, "PBEsol": 0.833, "RPBE": 0.978}, "the_methods'_agreement": {"the_closest_form": "attracts in r²SCAN, PBEsol and RPBE", "each_method's_lowest_form": "attracts in r²SCAN, PBEsol and RPBE", "methods_that_prefer_another_form_than_r²SCAN's_by_over_0.02_eV": "none"}, "pairing_constant": {"about": "The number of pairs over the product of the lone guests' numbers, all three counted per host atom, in a dilute solution at equilibrium. It's summed over the listed forms that bind, each by its number of orientations, and has no vibrational or magnetic entropy, so it's good only to an order of magnitude at best. It's less sure where a lone guest rattles on its site, as F does in Cu, whose 24 orientations could as well count as one. The guests may not move fast enough to reach it.", "log10_at_100_°C": {"r²SCAN": 13.1, "PBEsol": 12.0, "RPBE": 14.0}, "log10_at_400_°C": {"r²SCAN": 7.6, "PBEsol": 7.0, "RPBE": 8.1}}, "atoms_near_r²SCAN's_lowest_pair_Å": "Ta 0.00 0.00 0.00; C 0.00 0.00 1.98; Cu 0.00 0.00 3.87; Cu 1.95 0.00 1.96; Cu -1.95 0.00 1.96; Cu 0.00 1.95 1.96; Cu 0.00 -1.95 1.96; Cu 1.89 0.00 -1.73; Cu -1.89 0.00 -1.73; Cu 0.00 1.89 -1.73; Cu 0.00 -1.89 -1.73; Cu 1.85 1.85 0.09; Cu -1.85 1.85 0.09; Cu 1.85 -1.85 0.09; Cu -1.85 -1.85 0.09; Cu 1.81 1.81 3.74; Cu -1.81 1.81 3.74; Cu 1.81 -1.81 3.74; Cu -1.81 -1.81 3.74", "run_times": ["a reference's energy against its size, by r²SCAN in VASP (1 atoms): 138 s on 32 vCPUs (AMD EPYC).", "a reference's energy against its size, by PBEsol in VASP (1 atoms): 50 s on 32 vCPUs (AMD EPYC).", "a reference's energy against its size, by RPBE in VASP (1 atoms): 55 s on 32 vCPUs (AMD EPYC).", "a relaxation by r²SCAN at the quick settings, in VASP, 8 runs (108 to 109 atoms): 539 to 4,683 s each on 32 vCPUs (AMD EPYC, Intel Xeon).", "the strained host, for its stiffness, by r²SCAN in VASP, 6 runs (1 atoms): 391 to 592 s each on 32 vCPUs (AMD EPYC).", "tests of the perfect cell for a distortion and a moment, by r²SCAN in VASP (108 atoms): 4,659 s on 32 vCPUs (AMD EPYC).", "a single point by r²SCAN at the final settings, and on a denser mesh with its density held, in VASP, 6 runs (108 to 109 atoms): 1,331 to 6,105 s each on 32 vCPUs (AMD EPYC, Intel Xeon).", "a search with the learned potential PET-MAD, 6 runs: 27 to 161 s each on 8 vCPUs (AMD EPYC, Intel Xeon).", "a single point by PBEsol at the final settings, in VASP, 5 runs (108 to 109 atoms): 366 to 1,613 s each on 32 vCPUs (AMD EPYC, Intel Xeon).", "a single point by RPBE at the final settings, in VASP, 5 runs (108 to 109 atoms): 449 to 2,426 s each on 32 vCPUs (AMD EPYC, Intel Xeon)."]}